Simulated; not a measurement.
{"formula": "Fr2KMn2F7", "space_group": "I4/mmm", "property": "magnetocrystalline anisotropy and orbital moments", "method": {"name": "r²SCAN with spin–orbit coupling, in the projected form, by second variation", "program": "dft", "known_error": "On insulators with first-row d³ or high-spin d⁵ ions in our tests, it missed the measured anisotropy by up to 0.35 meV per magnetic atom. On eight of those in the DFT code, second variation missed by up to 0.13 meV, which was half of that crystal's measured value, and gave the wrong sign for one with a tiny anisotropy. r²SCAN has no unique form for spins that can tilt. On 60 random magnets with small cells, in the DFT code but with older PAW data and coarser k-meshes, the spin–orbit part in its multicollinear form, which we trust less, differed from the projected form's by a median of 21%, and had the other sign for 6. In the projected form, second variation came within 10% of self-consistent runs for 56 of the 58 of those that had both."}, "notes": ["With so heavy an element, second variation can be a third off a self-consistent result.", "The anisotropy is for 0 K, and includes the dipolar energy. We haven't tested the orbital moments against measurements.", "An element's sites are numbered as they come in the structure.", "The remaining notes are on the crystal's structure and ground state.", "Nearly all the compounds of Fr from which the hull is built are copies of like elements' compounds, so a missing competing phase is likelier than usual.", "In our tests on five chlorides and bromides, the gap in r²SCAN with a U was up to 1.5 eV too narrow. We have tested no fluoride, whose gap may be several eV too narrow.", "r²SCAN+U can choose the wrong magnetic order, or give one to a crystal that really has none."], "structure": {"cell": {"a": 4.305, "c": 23.544}, "sites": [["Fr", "4e", 0, 0, 0.1839], ["K", "2a", 0, 0, 0], ["Mn", "4e", 0, 0, 0.4119], ["F", "2b", 0, 0, 0.5], ["F", "4e", 0, 0, 0.3226], ["F", "8g", 0, 0.5, 0.0857]], "relaxed_in": "r²SCAN+U (U = 1.7 eV on Mn)", "starting_structure": "a guess, made by putting other elements into another crystal's structure, with its cell estimated from like compounds, by learned potentials and a fit to DFT's volumes"}, "values": {"anisotropy_constant_MJ_per_m3": 0.037, "anisotropy_energy_meV_per_magnetic_atom": 0.025, "easy_axis": "c", "direction_is_clear_of_the_known_error": false, "orbital_moments_μB": {"spins along c": {"Mn": 0.002}, "spins along [1 −1 0]": {"Mn": 0.002}}}, "ground_state": {"method": "r²SCAN+U", "program": "dft", "energy_above_hull_meV_per_atom": 4, "magnetic_order": "antiferromagnetic"}, "notes_on_the_results": {"notes": ["In the calculated order, spins are opposed in all of the Mn–Mn pairs at 4.15 Å and in all at 4.30 Å. The real crystal's pattern can be another.", "Spin–orbit coupling is added to the collinear state by second variation. In r²SCAN the spin moments within atomic spheres are Mn ±4.19, F2 ±0.03 μB. This calculation leaves out the U, so its moments and gap differ from the ground state's. Without spin–orbit coupling, and on a rough k-mesh, the gap is about 3.1 eV.", "The easiest direction comes out as c. Spins along [1 −1 0] cost 0.0252 meV per magnetic atom more, and along [110], the hardest, 0.0252. The barrier between the first two is K = 0.0371 MJ/m³. K is less than semilocal functionals usually miss by in an insulator, so which direction is easier isn't settled. The order has less symmetry than the crystal, and this is for the domain whose spins are reversed by the shortest step along [1 −1 1] and kept by that along [111].", "In meV per magnetic atom, the energy along [1 −1 0] less that along c is made of +0.0083 from spin–orbit coupling in second variation and +0.0170 from the dipolar fields between the atoms (without a sample's shape). Half the change in each element's spin–orbit energy is Fr +0.0042, K +0.0000, Mn +0.0085, F −0.0041. That splits what two elements cause together equally between them, and would add up to the first part if second order were exact.", "Orbital moments are means over a site's atoms, projected on orthogonalised (Löwdin) atomic orbitals, in second variation, and positive where parallel to the atom's spin.", "The dipolar part is summed over the spin density of the run without spin–orbit coupling. It leaves out each atom's field on itself, taking an atom to be all the points that lie nearest to it. With touching spheres as the atoms, it would be +0.0119 meV per magnetic atom, in place of +0.0170.", "In its projected form, r²SCAN sees the spin density only along the direction that is being tested, so a tilt of the spins away from that direction has no exchange field.", "The finest k-mesh has 160 points, with a smearing of 0.05 eV. The directions are compared by their free energies at that smearing. The PAW data and the cutoff, of 627 eV, are the defaults of the DFT code."]}, "run_times": {"this_property": ["r²SCAN single point (24 atoms, 20 k-points, spin-polarised): 20 s on 8 vCPUs (Intel Xeon).", "NumPy and SciPy, dipolar sum over the spin density: 19 s on 8 vCPUs (Intel Xeon).", "r²SCAN single point with force-theorem magnetic anisotropy, continued from the converged state, 2 runs (24 atoms, 20 k-points, spin-polarised): 92 s and 4.1 min (160-point k-mesh for the non-self-consistent bands) on 8 vCPUs (Intel Xeon).", "Together these used 51 vCPU-minutes."]}}